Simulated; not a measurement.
{"material": "amorphous Ge₁₄S₆₇Se₁₉", "nominal_atomic_percent": {"Ge": 14.0, "S": 67.0, "Se": 19.0}, "how_its_cells_were_made": "A learned potential (a NEP) cooled 6 melts of about 100 atoms (starting temperature 1200 K) at 0.7 K/ps, under 0.3 GPa, and another, PET-MAD, annealed them. VASP, in r²SCAN+rVV10 without spin, then relaxed each glass's atoms and volume at 0 K. The melts were cooled under a load, which was chosen to bring six trial glasses near their measured densities. So fast a quench leaves more disorder than a real glass has, and the composition may really crystallise or unmix.", "cell": "Number 6 of 6. One cell's values scatter about the glass's.", "atoms_in_the_cell": {"Ge": 14, "S": 67, "Se": 19}, "structure": {"method": "A learned potential's quench, last relaxed in r²SCAN+rVV10 by our DFT code.", "cubic_cell_side_angstrom": 14.147, "positions_angstrom": {"Ge": [[8.61, 3.74, 6.91], [8.26, 5.5, 0.22], [2.58, 8.89, 8.07], [9.23, 11.19, 6.54], [13.01, 13.48, 0.32], [6.52, 10.94, 4.55], [1.98, 3.05, 2.76], [5.79, 7.24, 8.02], [4.03, 10.11, 2.23], [1.02, 13.96, 11.87], [5.77, 3.71, 7.65], [1.08, 2.25, 10.2], [9.53, 11.1, 3.05], [8.57, 7.45, 7.0]], "S": [[4.71, 11.55, 11.53], [10.1, 12.34, 4.83], [4.43, 10.18, 4.45], [9.2, 9.62, 13.0], [1.32, 11.87, 11.12], [3.79, 0.19, 5.08], [2.74, 4.11, 12.42], [0.13, 6.63, 1.5], [13.5, 1.07, 11.07], [0.08, 3.01, 1.56], [11.21, 9.79, 2.28], [11.86, 12.06, 11.37], [1.08, 6.18, 6.91], [3.85, 7.93, 1.73], [7.97, 4.64, 12.32], [4.65, 8.92, 8.94], [8.46, 11.92, 9.64], [2.72, 0.94, 10.94], [4.63, 1.46, 3.59], [7.16, 7.4, 0.6], [7.76, 7.34, 9.09], [10.15, 2.11, 6.68], [7.96, 9.58, 3.54], [6.76, 3.69, 5.65], [1.12, 8.11, 9.57], [7.62, 4.2, 1.96], [9.91, 12.46, 8.28], [11.32, 4.42, 13.57], [13.07, 7.97, 4.32], [12.59, 9.89, 3.83], [13.46, 2.68, 4.62], [0.57, 2.29, 8.01], [10.44, 5.91, 0.55], [10.82, 2.05, 8.63], [4.49, 5.45, 8.2], [3.9, 8.15, 13.81], [12.74, 13.1, 2.52], [6.87, 13.0, 3.77], [2.48, 11.05, 7.51], [3.2, 1.27, 2.15], [0.41, 13.62, 3.36], [3.39, 4.81, 2.83], [2.86, 11.33, 12.39], [4.32, 2.06, 7.97], [1.33, 3.14, 4.91], [1.01, 14.02, 14.1], [2.11, 11.13, 1.79], [10.63, 8.37, 12.17], [13.04, 3.89, 3.04], [10.56, 1.36, 1.47], [13.29, 7.82, 0.21], [2.2, 7.48, 12.93], [11.6, 1.06, 13.88], [6.6, 7.49, 5.94], [12.02, 3.71, 8.91], [4.41, 4.62, 1.04], [13.81, 12.96, 8.25], [8.75, 0.37, 1.32], [2.22, 7.74, 6.16], [10.95, 5.13, 10.0], [1.55, 4.39, 10.77], [5.95, 3.27, 1.19], [6.8, 13.1, 9.28], [0.65, 7.63, 3.24], [12.58, 10.52, 10.28], [7.63, 3.56, 8.9], [7.0, 11.09, 6.73]], "Se": [[12.22, 5.38, 11.79], [1.46, 11.77, 3.84], [9.97, 5.62, 6.43], [10.26, 9.05, 6.57], [10.88, 9.06, 10.08], [0.34, 11.37, 6.92], [0.63, 9.04, 13.13], [4.7, 3.43, 11.67], [12.32, 11.41, 13.5], [9.25, 12.4, 1.02], [7.3, 8.52, 12.85], [5.49, 13.09, 2.04], [5.85, 13.12, 12.61], [5.15, 0.38, 6.75], [13.78, 7.27, 8.13], [5.8, 11.02, 0.95], [1.12, 0.31, 7.3], [6.04, 5.42, 11.64], [6.55, 0.45, 10.85]]}}, "density": {"method": "The volume that VASP's r²SCAN+rVV10 gave after the learned potential's quench.", "known_error": "It was about 4% under the measured density in 32 chalcogenide glasses and films.", "g_per_cm3": 2.74}, "thermal_conductivity": {"method": "Calculated by the harmonic theory of Allen and Feldman, in r²SCAN+rVV10 without spin, by our plane-wave PAW DFT code. That relaxed the cell's atoms again at its volume, to 0.003 eV/Å, and found its force constants by perturbation theory, at 300 eV and Γ. They were interpolated to 4×4×4 wavevectors, with the long-ranged forces of the Born charges. A mode's diffusivity sums its couplings to the others by the heat flux, and we gave that sum's delta function a Gaussian's standard deviation of 0.57 meV, which is four spacings of the lower half of the modes. The modes have Bose–Einstein statistics, and the structure is frozen at every temperature. Anharmonicity, the long free paths of sound waves, any electrons' heat and a film's interfaces are left out.", "known_error": "It usually reads low, and it failed its check on changes. For about 35 chalcogenide glasses and films at room temperature, it gave a median of about 0.75 of the measured value, and 0.6 to 1.15 for eight in ten. Most bulk selenides read about 0.7, as did Ge₂Sb₂Te₅, the best-measured film, while one laboratory's films and two Te-rich glasses mostly read high. It followed the changes among bulk Ge–Ga–Se glasses, but among like tellurides it did worse than assuming none. Other temperatures are unchecked, and many such glasses soften or crystallise below 600 K.", "at_300_k_w_per_m_k": 0.124, "along_x_y_and_z_at_300_k_w_per_m_k": [0.138, 0.125, 0.11], "by_temperature_w_per_m_k": {"100 K": 0.108, "150 K": 0.116, "200 K": 0.12, "250 K": 0.123, "300 K": 0.124, "400 K": 0.126, "500 K": 0.126, "600 K": 0.127}}, "dielectric_response": {"method": "Perturbation theory in r²SCAN+rVV10 by our DFT code, on one shifted k-point, with the ions' part from the harmonic modes at Γ. One soft mode can dominate that part in a cell.", "known_error": "These weren't checked against measurements, and defect levels in a quenched cell's gap can inflate them. In 99 chalcogenide cells the electronic constant was a median 6% above that of a method in VASP, and the static one 9%.", "electronic_dielectric_constant": 4.83, "static_dielectric_constant": 5.67, "mean_born_charges_e": {"Ge": 2.39, "S": -0.5, "Se": 0.02}}, "run_times": ["r²SCAN+rVV10 relaxation, perturbation theory with a field and Allen–Feldman sums in our DFT code (100 atoms): 634 s on 16 vCPUs (AMD EPYC)."]}